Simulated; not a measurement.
{"formula": "Dy2W3O12", "space_group": "C2/c", "property": "orbital make-up of the electronic states", "method": {"name": "r²SCAN, with Löwdin's projections of the states", "program": "our DFT code", "known_error": "In our tests on 61 crystals, our DFT code and VASP agreed within 0.05 eV on a centre and 1 point on a share nine times in ten, but another choice of orbitals often changes a share by 10 to 60% of itself, and typically moves a centre by 0.1 eV, or by 0.3 for an early metal's d and 0.7 for a metal's p."}, "notes": ["Our DFT code projects the states on free atoms' orbitals, made orthogonal by Löwdin's method, and our own script averages over energy, so counts and shares are approximate.", "A shell's centre is the mean energy of the middle 80% of its filled states, over all its element's atoms, and its marks are the means around their 10% and 90% points. Its count includes its share of the bonds, so a formally empty shell has one too.", "What a shell has below the lowest energy that is counted, as in the 2s bands of N, O and F, is left out, so its count can be short.", "Energies are from the valence-band top, and states are counted down to −12 eV. A shell may have gaps between its marks, so its centre is a mean and needn't be a level. Weight in a distant band can pull a mark far out, and the centre too.", "The shares of the highest filled and the lowest empty state are means over any states that are degenerate with them. Those within 0.3 eV can differ, since a flatter band nearby can outweigh that state.", "The rest of the states lies in shells that aren't named, such as most elements' outer s, or in no orbital, as between the atoms. Most metals' empty p shells aren't projected on, so their neighbours' counts and shares take in part of that weight.", "The d shell of Dy is wide enough to take in part of the neighbours' states, so its weight in the filled states can be too high.", "These states are calculated without spin–orbit coupling, which would split W 5d.", "The remaining notes are on the crystal's structure and ground state.", "Dy is calculated as trivalent, with its 4f electrons held in the core, so their moment and levels are left out. Its PAW file is pslibrary's, regenerated with an added f projector that was set by agreement with VASP.", "The gap in r²SCAN is usually too narrow, but the 4f levels that are left out, above all Pr's and Tb's, can really lie inside a wide gap, and make the real one narrower still.", "The ground state's values with spin–orbit coupling are our DFT code's without it, plus the changes that VASP finds in r²SCAN, since our DFT code can't add it with our PAW files that hold 4f electrons in the core."], "structure": {"cell": {"a": 7.581, "b": 11.285, "c": 11.287, "beta": 109.21}, "sites": [["Dy", "8f", 0.1658, 0.1232, 0.0922], ["W", "4e", 0, 0.8684, 0.25], ["W", "8f", 0.1467, 0.3913, 0.5534], ["O", "8f", 0.0527, 0.2817, 0.441], ["O", "8f", 0.0613, 0.4625, 0.9217], ["O", "8f", 0.1339, 0.048, 0.458], ["O", "8f", 0.1296, 0.2086, 0.8931], ["O", "8f", 0.1692, 0.0404, 0.7203], ["O", "8f", 0.2239, 0.3172, 0.7017]], "relaxed_in": "r²SCAN", "starting_structure": "a calculated one from the Materials Project"}, "values": {"filled_shells": {"Dy 5d": {"electrons_per_atom": 1.1, "centre_eV": -3.03, "lower_mark_eV": -4.7, "upper_mark_eV": -0.9}, "W 5d": {"electrons_per_atom": 3.1, "centre_eV": -3.83, "lower_mark_eV": -4.9, "upper_mark_eV": -2.2}, "O 2p": {"electrons_per_atom": 4.8, "centre_eV": -2.16, "lower_mark_eV": -4.5, "upper_mark_eV": -0.4}}, "shares_within_0.3_eV_of_the_valence_band_top_percent": {"O 2p": 97, "Dy 5d": 1, "W 5d": 1, "the rest": 2}, "shares_within_0.3_eV_of_the_conduction_band_bottom_percent": {"W 5d": 63, "O 2p": 23, "Dy 5d": 11, "the rest": 4}, "shares_of_the_highest_filled_state_percent": {"O 2p": 97, "Dy 5d": 1, "W 5d": 1, "the rest": 2}, "shares_of_the_lowest_empty_state_percent": {"W 5d": 62, "Dy 5d": 18, "O 2p": 17, "the rest": 3}}, "ground_state": {"method": "r²SCAN", "program": "our DFT code", "energy_above_hull_meV_per_atom": 0, "magnetic_order_without_4f_moments": "none"}, "run_times": {"this_property": ["Our DFT code, r²SCAN single point with density of states (34 atoms, 48 k-points, 486-point k-mesh for the density of states): 82 s on 16 vCPUs (AMD EPYC)."]}}